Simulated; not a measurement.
{"formula": "YPdZn", "space_group": "C2/m", "property": "relaxed structure and formation energy", "method": {"name": "r²SCAN", "program": "dft", "known_error": "On alloys and other crystals with few anions or none in our tests, it missed measured formation enthalpies by 0.05 eV per atom and volumes by 1.5% on average. Its competing phases and elements may have used any of our builds. Put on one zero, their energies agreed within 0.13 meV per atom in nine of ten, but about one magnetic run in fifty ended in another state."}, "notes": ["A learned potential took the relaxation's first steps, and DFT finished it. No distortion of lower symmetry was looked for, except any that an order of spins or orbitals brings, so the crystal may be unstable against one.", "The hull is built from a list of measured and predicted phases of these elements, in the same method. Most of those were relaxed by a learned potential and then loosely by DFT, which in a few left the potential's cell as it was.", "In our tests the cohesive energies of 22 transition metals missed by 0.4 eV per atom on average, and a compound carries its elements' errors in proportion.", "The states at the Fermi level are averaged over about 0.1 eV.", "The formation energy is relative to hcp Y (ferromagnetic in r²SCAN, unlike the real metal; the moments lower that metal by about 40 meV per Y atom), fcc Pd (ferromagnetic in r²SCAN, unlike the real metal; the moments lower that metal by about 10 meV per Pd atom) and hcp Zn."], "structure": {"cell": {"a": 9.912, "b": 4.388, "c": 6.871, "beta": 128.42}, "sites": [["Y", "4i", 0.0511, 0, 0.3038], ["Pd", "4i", 0.3326, 0, 0.2886], ["Zn", "4i", 0.3343, 0, 0.8997]], "relaxed_in": "r²SCAN", "before_relaxation": {"source": "a calculated one from the Alexandria database", "space_group": "C2/m", "cell": {"a": 10.05, "b": 4.438, "c": 6.852, "beta": 128.55}, "sites": [["Y", "4i", 0.0505, 0, 0.3037], ["Pd", "4i", 0.3318, 0, 0.2912], ["Zn", "4i", 0.3348, 0, 0.8991]]}}, "values": {"formation_energy_eV_per_atom": -0.725, "energy_above_hull_meV_per_atom": 46, "cohesive_energy_eV_per_atom": 3.96, "band_gap_eV": 0.0, "states_at_fermi_level_per_eV_per_atom": 0.59, "unenhanced_sommerfeld_coefficient_mJ_per_K2_per_mol_of_atoms": 1.39, "density_g_per_cm3": 7.4, "volume_Å3_per_atom": 19.51, "magnetic_order": "none", "dimensions_of_bonding": 3, "is_polar": false, "nearest_neighbours_Å": {"Pd–Zn": 2.56, "Y–Pd": 2.86}, "neighbours": {"Y": "6 Pd at 2.86 to 3.43 Å, 6 Zn at 3.12 to 3.22 Å and 2 Y at 3.42 and 3.63 Å", "Pd": "3 Zn (2 at 2.56 and 1 at 2.68 Å), 1 Pd at 2.73 Å and 5 Y (1 at 2.86, 2 at 3.04 and 2 at 3.16 Å)", "Zn": "3 Pd (2 at 2.56 and 1 at 2.68 Å), 1 Zn at 2.66 Å and 6 Y at 3.12 to 3.22 Å"}, "lowest_mixture_of_other_formulas": [{"formula": "Y2Pd2Zn3", "space_group": "C2/m", "share_of_atoms": 0.778, "formation_energy_eV_per_atom": -0.677, "structure_is_from": "Alexandria"}, {"formula": "YPd", "space_group": "Cmcm", "share_of_atoms": 0.222, "formation_energy_eV_per_atom": -0.921, "structure_is_from": "the Materials Project"}], "energy_above_that_mixture_meV_per_atom": 6}, "notes_on_the_results": {"notes": ["The crystal lies 46 meV per atom above another structure of this formula, one from the Materials Project in space group Pnma. That structure has a formation energy of −0.771 eV per atom and 19.4 Å³ per atom, and is listed with 12 atoms in its primitive cell. On its own mesh of k-points, that structure's gap is zero in r²SCAN. The Materials Project or the COD lists a sample in that space group.", "No lower state came from starting with parallel or opposed spins."]}, "run_times": {"relaxation_and_ground_state": ["The learned potential PET-MAD, first guess at the structure, which DFT may not use (6 atoms): 16 s on 4 vCPUs (AMD EPYC).", "r²SCAN single point, 8 runs (6 atoms): from 11 s (288 k-points, light settings) to 32 s (288 k-points, spin-polarised, light settings) on 4 vCPUs (Intel Xeon), summing to 2.7 min.", "r²SCAN single point, 4 runs (12 atoms, spin-polarised, light settings): from 9 s to 21 s (both of those: 160 k-points) on 16 vCPUs (Intel Xeon), summing to 65 s.", "r²SCAN relaxation, 2 runs (6 atoms): 16 s (360 k-points, 9 steps) and 26 s (756 k-points, 7 steps) on 16 vCPUs (Intel Xeon).", "r²SCAN single point with band energies (6 atoms, 384 k-points, bands at 472 k-points): 28 s on 16 vCPUs (Intel Xeon).", "Together these used 48 vCPU-minutes."]}}